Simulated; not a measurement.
{"formula": "Ag2CdGeS4", "space_group": "Pmn2_1", "property": "point defect", "of": {"defect": "Cr on Ge's site"}, "method": {"name": "r²SCAN supercell at one k-point, searched from several starting structures in PBEsol, corrected for its size, and set against HSE06's band edges", "program": "VASP 6.6.1, with our DFT code for the band edges and the permittivity, and pydefect 0.10.1 for the correction", "known_error": "Twenty-nine levels of Ti to Cu, nearly all in tetrahedral semiconductors, were 0.2 eV from measured ones on average, but both in gaps of over 3.5 eV were 0.8 too high; formation energies were 0.5 eV off for Schottky and Frenkel pairs, nearly all in halides, and a like calculation of neutral oxygen vacancies was 0.8 eV off."}, "notes": ["Charges from +2 to −2 were calculated, in a supercell of 48 atoms whose images lie 9.7 Å apart. There, at one mean-value k-point, away from Γ, VASP relaxed 26 defect structures with PBEsol, and then, with r²SCAN, the best at each charge that the defect held. A relaxation stops, often at its first step in the second functional, once it is predicted to gain under 4 meV more in the first or 8 meV in the second, and that gain is counted. One that runs out of steps may have up to 50 meV left. The size correction (after Kumagai and Oba) uses a static permittivity of 8.6 to 9.6 by axis.", "Where Cr has a partly filled d or f shell, its levels are less sure, since r²SCAN misplaces such a shell.", "The remaining notes are on the crystal's structure and ground state.", "r²SCAN puts Cu's and Ag's filled d levels too high, so such a compound's gap is typically 0.6 to 1.1 eV too narrow, and can close."], "caution": "Some of these results are doubtful; see the notes after them.", "structure": {"cell": {"a": 7.79, "b": 7.096, "c": 6.656}, "sites": [["Ag", "4b", 0.242, 0.1725, 0], ["Cd", "2a", 0, 0.3583, 0.4812], ["Ge", "2a", 0, 0.6734, 0.9847], ["S", "2a", 0, 0.3809, 0.8657], ["S", "2a", 0, 0.68, 0.319], ["S", "4b", 0.2317, 0.8308, 0.8778]], "relaxed_in": "r²SCAN", "starting_structure": "a calculated one from the Materials Project"}, "values": {"host_band_gap_eV": 1.76, "stable_charges": [1, 0, -1], "transition_levels": [{"charges": "+1/0", "above_valence_band_eV": 0.37, "below_conduction_band_eV": 1.38}, {"charges": "0/-1", "above_valence_band_eV": 1.47, "below_conduction_band_eV": 0.28}], "formation_energy_with_fermi_level_at_valence_band_top_eV": {"+2": 0.98, "+1": 0.66, "0": 1.03, "-1": 2.51, "-2": 4.87}, "formation_energy_with_fermi_level_in_mid_gap_eV": 1.03, "growth_for_these_energies": {"favours_the_defect": "most", "chemical_potentials_from_elements_at_0_K_eV": {"Cr": -2.74, "Ge": -1.46}, "in_equilibrium_with": ["solid CdS from the Materials Project", "solid AgS₂ (structure by analogy)", "solid Ag₈GeS₆ from the Materials Project", "solid CdCr₂S₄ from the Materials Project"]}, "unpaired_electrons": {"+1": 1, "0": 2, "-1": 3}, "capture_of_a_carrier": {"charge_before": 1, "captures": "electron", "zero_phonon_line_eV": 1.38, "relaxation_energy_eV": 0.15, "mean_phonon_energy_meV": null, "huang_rhys_factor": null, "classical_barrier_to_nonradiative_capture_eV": null, "emission_peak_if_radiative_eV": 1.23, "emission_width_at_300_K_eV": 0.21}}, "ground_state": {"method": "r²SCAN", "program": "our DFT code", "energy_above_hull_meV_per_atom": 0, "magnetic_order": "none"}, "notes_on_the_results": {"notes": ["Aligned by the mean electrostatic potential, HSE06's valence-band top lies 0.47 eV below r²SCAN's, and its conduction-band bottom 0.22 eV above r²SCAN's, whose gap is 1.07 eV with the supercell's settings. Unless it is said below, a deep level stays put while those edges move, so its depth changes by that edge's shift.", "At a charge of +1, with one unpaired electron and 69% of the atoms' spin on one Cr, it has 4 S at 2.17 Å, where Ge had 4 S at 2.23 Å. At a charge of 0, with two unpaired electrons and 88% of the atoms' spin on one Cr, it has 4 S at 2.21 Å, where Ge had 4 S at 2.23 Å. At a charge of −1, with three unpaired electrons and 92% of the atoms' spin on one Cr, it has 4 S at 2.27 to 2.30 Å, where Ge had 4 S at 2.23 Å.", "At a charge of +1 the defect can capture an electron from the conduction-band bottom, which frees 1.38 eV. The atoms then move, by 1.6 amu^½ Å in mass-weighted distance, and give 0.15 eV to phonons, so the emission peaks at 1.23 eV. Of that relaxation, 0.08 eV is the correction for the cell's size, mostly for the ions' polarisation beyond it. The motion and its forces are only those within the cell. They relax too little within the cell for the phonons' energy to be told from noise, but by a classical estimate the band is 0.21 eV wide at half its height at 300 K. As it came, that energy is 38 meV, for a Huang–Rhys factor of 4.1, which is only for information. The two states' parabolas cross 2.4 eV up, which is the classical barrier to capture without light. Any error in HSE06's gap passes into these energies. This isn't the light of a transition within Cr's own d or f shells, which wasn't calculated. With so little relaxation the barrier can't be told from noise either. In our tests in GaN, this method's emission peaks were 0.15 to 0.9 eV too low.", "At a charge of +2, where it isn't stable, the last carriers may be the band's own, which only so small a cell holds near the defect. The level (+1/0) lies inside r²SCAN's own valence band, and would leave the gap if it moved with that edge to HSE06's. Only the nearest neighbours are listed, so longer bonds may be left out.", "Another form of this crystal is 3 meV per atom lower, so this one may be unstable to a distortion that this supercell can't hold."]}, "run_times": {"this_property": ["Our DFT code, r²SCAN single point (16 atoms, 36 k-points): 12 s on 4 vCPUs (AMD EPYC).", "Our DFT code, HSE06 single point (16 atoms, 54 k-points): 1.9 min on 16 vCPUs (AMD EPYC).", "Our DFT code, r²SCAN single point with band energies (16 atoms, 54 k-points, bands at 4 k-points): 22 s on 4 vCPUs (AMD EPYC).", "Our DFT code, r²SCAN DFPT Γ-point phonons, permittivity and Born charges with their ground state (16 atoms, 72 k-points, 294-point k-mesh for the density and further k-points of its own for the field's response): 6.5 min on 16 vCPUs (Intel Xeon).", "pydefect, finite-size charge corrections, 24 runs: 2 to 3 s each on 4 vCPUs, summing to 53 s.", "Its runs, timed or not, include those on the perfect crystal, and any on an element, but not those behind its hull of competing phases."]}}